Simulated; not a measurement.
{"formula": "InAlCl6", "space_group": "C2", "property": "band gap", "method": {"name": "HSE06, without phonons or spin–orbit coupling, but for the values that name the coupling", "program": "dft"}, "notes": ["Coordinates of k are in the reciprocal axes of the conventional cell."], "structure": {"cell": {"a": 6.192, "b": 10.72, "c": 6.184, "beta": 109.12}, "sites": [["In", "2a", 0, 0, 0], ["Al", "2a", 0, 0.6672, 0], ["Cl", "4c", 0.2214, 0.8223, 0.237], ["Cl", "4c", 0.2302, 0.6632, 0.7682], ["Cl", "4c", 0.236, 0.5166, 0.2353]], "relaxed_in": "r²SCAN+rVV10", "starting_structure": "a calculated one from the Open Quantum Materials Database"}, "values": {"band_gap_eV": 5.21, "gap_type": "indirect", "valence_top_at": "zone-boundary point k = (0, 1, 0)", "conduction_bottom_at": "Γ", "least_direct_gap_eV": 5.3, "least_direct_gap_at": "Γ", "band_gap_with_spin_orbit_eV": 5.2}, "ground_state": {"method": "r²SCAN+rVV10", "program": "dft", "energy_above_hull_meV_per_atom": 9, "band_gap_eV": 4.36, "magnetic_order": "none"}, "notes_on_the_results": {"notes": ["The gap with spin–orbit coupling is HSE06's, less the 0.01 eV that the coupling takes from the gap in r²SCAN on this structure."], "on_the_method": {"known_error": "In our tests on ten ionic halides to which it gave 4 to 6 eV, HSE06 was 1.1 to 2.6 eV narrower than the measured band gap."}}, "run_times": {"this_property": ["HSE06 single point with band energies (8 atoms, 3×3×3 k-mesh, bands at 8 k-points): 17 s on 16 vCPUs (Intel Xeon).", "r²SCAN single point, 2 runs (8 atoms): 12 s (60 k-points) and 37 s (6×6×6 k-mesh) on 4 vCPUs (Intel Xeon).", "r²SCAN single point with band energies, 2 runs (8 atoms, 60 k-points): 17 s (bands at 10 k-points) and 29 s (bands at 106 k-points) on 4 vCPUs (Intel Xeon).", "r²SCAN+SOC single point with band energies (8 atoms, 60 k-points, with a search for the band edges over many further k-points): 28 s on 16 vCPUs (Intel Xeon).", "Together these used 18 vCPU-minutes.", "Of these, the runs added for a study of the band edges with spin–orbit coupling (methods run: r²SCAN, r²SCAN+SOC) used 14 vCPU-minutes.", "A calculation may also rest on runs that weren't added for it."]}}